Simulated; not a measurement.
{"formula": "AcAlIrO6", "space_group": "P312", "property": "refractive index and optical absorption", "method": {"name": "r²SCAN by independent particles, moved to HSE06's gap, without excitons, local fields, phonons or spin–orbit coupling", "program": "dft", "known_error": "We have no test on magnets, and in our tests on 54 other crystals with direct gaps over 1.2 eV, it missed the refractive index measured below the gap by 3% on average."}, "notes": ["Spin–orbit coupling, which is left out, may change the gap and this spectrum.", "The onsets share the error of HSE06's gap. In our one test on a magnet of a 4d or 5d metal HSE06's gap was about 2 eV wider than the measured one, and in 44 magnetic insulators of 3d metals it missed by 0.7 eV on average.", "The remaining notes are on the crystal's structure and ground state.", "With spin–orbit coupling a gap in r²SCAN is usually too narrow, so it needn't be nearer the real one than the gap without.", "The magnetic orders were compared without spin–orbit coupling, which is strong on Ir, and can change which is lowest.", "r²SCAN can choose the wrong magnetic order, or give one to a crystal that really has none."], "caution": "Some of these results are doubtful; see the notes after them.", "structure": {"cell": {"a": 5.084, "c": 5.384}, "sites": [["Al", "1a", 0, 0, 0], ["Ac", "1d", "1/3", "2/3", 0.5], ["Ir", "1e", "2/3", "1/3", 0], ["O", "6l", 0.3302, 0.0432, 0.8022]], "relaxed_in": "r²SCAN", "starting_structure": "a calculated one from the Alexandria database"}, "values": {"refractive_index_at_long_wavelengths": 2.35, "electronic_permittivity": 5.53, "refractive_index_at_589_nm": 2.83, "refractive_index_at_589_nm_by_polarisation": {"across c": 2.92, "along c": 2.64}, "birefringence_at_long_wavelengths": 0.08, "birefringence_at_589_nm": 0.399, "abbe_number": null, "onset_of_direct_absorption_at_1_per_μm_eV": 1.95, "onset_above_band_gap_eV": 0.03, "onset_of_direct_absorption_at_10_per_μm_eV": 2.24, "direct_absorption_at_589_nm_per_μm": 7.1, "efficiency_of_an_ideal_solar_cell_0.5_μm_thick_by_direct_absorption_percent": 23.3}, "ground_state": {"method": "r²SCAN", "program": "dft", "energy_above_hull_meV_per_atom": 1, "magnetic_order": "antiferromagnetic", "kind_of_order_is_decided_in_this_method": false}, "notes_on_the_results": {"notes": ["Every transition is moved up by 1.17 eV, which makes the least direct gap 1.95 eV, as in HSE06. The band gap in HSE06 is 1.92 eV, and without phonons nothing is absorbed between the two.", "The transition across r²SCAN's least direct gap is weak: its Kane energy 2|p|²/m is 0.01 eV, as a mean over polarisations. No transition at that point up to 3.0 eV higher has a mean Kane energy of 1 eV.", "The polarisations' onsets lie close together: their spread, from where one reaches 1 per μm to where all do, is 0.03 eV.", "Up to 9 eV, the mean ε₂, smoothed by 0.1 eV, has peaks of 5.0 at 2.6 eV, 6.3 at 3.8 eV, 1.5 at 5.7 eV and 5.7 at 7.5 eV.", "Light of 589 nm lies above the direct gap, so the index there is the real part of a complex one, which we haven't tested and which can change fast with the wavelength. The mean index rises by 0.1073 from 656 to 486 nm, for an Abbe number of 17.0, which doesn't count, since the crystal absorbs at or near those wavelengths.", "Sunlight (AM1.5G) offers 16.4 mA/cm² above the band gap of 1.92 eV, of which a film 500 nm thick on a mirror, with no reflection at its front, absorbs 15.6. With only the radiative loss of a perfect absorber with that gap, a film's efficiency would be 23.3%. That is as uncertain as the absorption near the edge.", "The shift exceeds the gap that it corrects, so the strength of the absorption near the edge is uncertain. Where that absorption is strong, the index is uncertain too, even at long wavelengths. In a magnet one shift for all transitions is crude, and those within an ion's own shell, which colour many such crystals, are missing. Its magnetic order, with its orbitals, has less symmetry than the given structure, and so adds to any difference between polarisations. Domains, or warmth, would average that part out. If p, d or f levels of Ir form a band edge, spin–orbit coupling mixes them, which can brighten a weak or forbidden transition, though not one that parity forbids.", "The order of its spins splits polarisations that the given structure makes alike, so the spread of the onsets is unsure, and the birefringence may owe something to that order.", "The remaining notes are on the crystal's structure and ground state.", "The magnetic order is undecided, since the states that were compared may fill their orbitals differently.", "In its magnetic order, a distortion shifts atoms by up to 0.09 Å, which is averaged out in the structure that is given.", "The ground state's band edges weren't searched for again with spin–orbit coupling, so its gap with that may be too wide.", "Without a U, the gap in r²SCAN of a compound with moments on an open d shell can be several times too narrow."]}, "run_times": {"this_property": ["HSE06 single point with band energies (36 atoms, 9 k-points, bands at 3 k-points, spin-polarised): 64 s on 32 vCPUs (Intel Xeon).", "r²SCAN single point with independent-particle optics, 2 runs (36 atoms, 128 k-points, spin-polarised): 3.3 min (1 k-point for the optics, 114 empty bands) and 90 min (173 empty bands, k·p interpolation between the k-points) on 16 vCPUs (Intel Xeon).", "Together these used 25 vCPU-hours."]}}